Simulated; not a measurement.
{"formula": "BaV2(P2O7)2", "space_group": "C2/c", "property": "electric field gradients and quadrupole couplings", "method": {"name": "r²SCAN+U (U = 1 eV on V)", "program": "dft", "known_error": "In our tests on 74 crystals, none a known magnet or with a U, 83 quadrupole couplings lay typically 10% from the measured ones, but small ones can be far off, and in four salts with nearly degenerate d orbitals Fe's Mössbauer splittings were mostly 1.6 to 3 times too large."}, "notes": ["The gradients are for atoms at rest. Vzz is the tensor's principal value of largest size. A coupling is the size of eQVzz/h, for the isotope's tabulated quadrupole moment Q (Stone, IAEA, INDC(NDS)-0833, 2021). A site's number counts its element's sites in the structure's order.", "The gradients are those of the magnetic state, whose order, uneven filling of the orbitals or slight distortion can give a site a gradient or an asymmetry that the structure's symmetry forbids. Where it makes a site's atoms differ, the largest is given. An NQR line leaves out the hyperfine field of that order, which would split it.", "The remaining notes are on the crystal's structure and ground state.", "A real form can lie above another if it is made at high pressure or temperature. DFT can also misrank two forms, as r²SCAN puts rutile above anatase, and hcp Co above bcc.", "In our tests on oxides, the gap in r²SCAN with a U missed measured ones by 0.5 eV on average, and was about as often too wide as too narrow.", "r²SCAN+U can choose the wrong magnetic order, or give one to a crystal that really has none."], "caution": "The crystal's structure or ground state is in some doubt; see the notes after the results.", "values": {"sites": {"Ba": {"Vzz_1e21_V_per_m2": 9.85, "asymmetry": 0.43, "isotope": "137Ba", "quadrupole_coupling_size_MHz": 56.2, "highest_NQR_line_MHz": 29.0}, "V1": {"Vzz_1e21_V_per_m2": -8.45, "asymmetry": 0.31, "Vzz_axis": "towards a neighbouring O", "isotope": "51V", "quadrupole_coupling_size_MHz": 10.6, "highest_NQR_line_MHz": 2.25}, "V2": {"Vzz_1e21_V_per_m2": -7.82, "asymmetry": 0.07, "Vzz_axis": "at 76° to its shortest bond (to O)", "isotope": "51V", "quadrupole_coupling_size_MHz": 9.84, "highest_NQR_line_MHz": 2.11}, "P1": {"Vzz_1e21_V_per_m2": 4.08, "asymmetry": 0.17}, "P2": {"Vzz_1e21_V_per_m2": 5.99, "asymmetry": 0.27}, "O1": {"Vzz_1e21_V_per_m2": 9.29, "asymmetry": 0.15, "isotope": "17O", "quadrupole_coupling_size_MHz": 5.75, "highest_NQR_line_MHz": 1.72}, "O2": {"Vzz_1e21_V_per_m2": 9.3, "asymmetry": 0.57, "isotope": "17O", "quadrupole_coupling_size_MHz": 5.76, "highest_NQR_line_MHz": 1.63}, "O3": {"Vzz_1e21_V_per_m2": 9.2, "asymmetry": 0.14, "isotope": "17O", "quadrupole_coupling_size_MHz": 5.7, "highest_NQR_line_MHz": 1.7}, "O4": {"Vzz_1e21_V_per_m2": 9.19, "asymmetry": 0.35, "isotope": "17O", "quadrupole_coupling_size_MHz": 5.69, "highest_NQR_line_MHz": 1.67}, "O5": {"Vzz_1e21_V_per_m2": 9.35, "asymmetry": 0.16, "isotope": "17O", "quadrupole_coupling_size_MHz": 5.79, "highest_NQR_line_MHz": 1.73}, "O6": {"Vzz_1e21_V_per_m2": 8.81, "asymmetry": 0.44, "isotope": "17O", "quadrupole_coupling_size_MHz": 5.45, "highest_NQR_line_MHz": 1.58}, "O7": {"Vzz_1e21_V_per_m2": 12.5, "asymmetry": 0.46, "isotope": "17O", "quadrupole_coupling_size_MHz": 7.76, "highest_NQR_line_MHz": 2.24}}}, "structure": {"cell": {"a": 10.663, "b": 10.467, "c": 9.731, "beta": 102.7}, "sites": [["Ba", "4c", 0.25, 0.25, 0], ["V", "4a", 0, 0, 0], ["V", "4e", 0, 0.4512, 0.25], ["P", "8f", 0.0603, 0.3107, 0.5568], ["P", "8f", 0.2192, 0.0436, 0.2999], ["O", "8f", 0.0232, 0.1741, 0.5819], ["O", "8f", 0.0328, 0.4006, 0.8915], ["O", "8f", 0.0669, 0.3342, 0.4054], ["O", "8f", 0.1294, 0.0831, 0.164], ["O", "8f", 0.153, 0.0085, 0.4175], ["O", "8f", 0.1828, 0.4407, 0.2098], ["O", "8f", 0.1999, 0.3264, 0.6561]], "relaxed_in": "r²SCAN+U (U = 1 eV on V)", "starting_structure": "a measured one from the Crystallography Open Database"}, "ground_state": {"method": "r²SCAN+U", "program": "dft", "energy_above_hull_meV_per_atom": 6, "magnetic_order": "ferrimagnetic"}, "notes_on_the_results": {"notes": ["By Löwdin's projections, V1's d orbitals hold 3.13 electrons, and dxy + dx²−y² − (dxz + dyz)/2 − dz² is −0.70, with z along the axis of Vzz; V2's d orbitals hold 3.13 electrons, and dxy + dx²−y² − (dxz + dyz)/2 − dz² is −0.58, with z along the axis of Vzz. These counts move charge from anions to cations, so they compare only between sites with like neighbours, and to about 0.03 electron. A positive imbalance makes Vzz more positive, but uneven p orbitals, which aren't counted, often outweigh it.", "The remaining notes are on the crystal's structure and ground state.", "The crystal lies 6 meV per atom above another structure of this formula, one from the Materials Project in space group P-1.", "The electrons with a U may settle in several states, and this is the lowest that a search found in this cell."]}, "run_times": {"this_property": ["r²SCAN+U single point with electric field gradients (42 atoms, 75 k-points, spin-polarised): 92 s on 16 vCPUs (AMD EPYC).", "r²SCAN+U single point (42 atoms, 75 k-points, spin-polarised): 2.8 min on 16 vCPUs (AMD EPYC).", "Together these used 69 vCPU-minutes."]}}